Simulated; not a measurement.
{"fragment": "Rh(cod)Cp", "formula": "RhC13H17", "covered_by": "O*, 12 in the cell, or 7.6 a nm²", "abbreviations": {"cod": "1,5-cyclooctadiene, C8H12", "Cp": "cyclopentadienyl, C5H5"}, "face": "Rh(111)", "about": "Part of a network of reactions for the thermal atomic layer deposition of Rh on itself. The slab was cut from the crystal at rev-vdW-DF2's lattice (a = 3.811 Å), and is 6.6 Å thick, with its lowest 50% of atoms held. In rev-vdW-DF2's tests of this slab with Cl, CO and an adatom, a finer k-mesh than the energies' moved an energy of adsorption by up to 0.01 eV (0.6%), a wider cell (where the site was the same) by 0.04 eV (2.1%), and more held layers by 0.06 eV (3.0%), where the percentages are of those energies' mean size. The clean slab has no moment in rev-vdW-DF2, but r²SCAN+rVV10 has a magnetic state that is 3 meV an atom lower, which isn't used.", "method": "Plane-wave PAW DFT in our DFT code. rev-vdW-DF2 made the structures and vibrations, from starts that learned potentials proposed, and r²SCAN+rVV10, optB88-vdW and RPBE are single points on those structures. optB88-vdW is close kin to rev-vdW-DF2, so their agreement shows little. RPBE has no dispersion, so it binds large fragments too weakly, to the slab and to each other. A star marks what is adsorbed. Energies are electronic, with no zero-point energy unless they say so. PET-MAD ran with D3 dispersion. The slab is Rh100, with its lowest 50 atoms held, in a cell of 1.57 nm² by 27.5 Å, with a dipole correction. Its k-mesh is 2×2 shifted for structures and 3×3 for energies, which are extrapolated from a Gaussian smearing of 0.2 eV. Each energy had a search for lower electronic states. rev-vdW-DF2's also tested for a magnet, and the other methods have spin only where it found one. In a bond or a structure the slab's atoms are marked (s) and the layer's (l), and z is from the slab's highest atom under the layer alone. Atoms count as bonded within 1.22 times the sum of their covalent radii plus 0.1 Å, and hollows of different stacking aren't told apart. Wavenumbers are with the slab held still, so by the reduced mass the stretch of a bond to one of its atoms is too low, by up to about half where that atom is much the lighter. The layer is held still too, so the stretch of a heavy atom's bond to one of its light atoms can be several times too low. The layer's copies are spectators, and whatever the equation names is added to them. Every structure has that same count, which stay whole on the slab but are arranged anew, and its energy is taken against the layer alone, as its own search arranged it, which needn't be the lowest way. What is added can squeeze the spectators into the rest of a small cell, which can cost more than on a wide face at this coverage. Only a metal atom that is added, bare or in a complex, may bond to spectators, and not if one of its ligands is their like. Any other bond to one counts as another species, and so as another step. Whether such a layer would form, or last at a process's temperature, isn't tested here.", "the_layer_alone_in_rev-vdW-DF2": {"copies_by_their_bonds": {"O to 3 Rh": 12}}, "known_errors": ["Against 9 binding energies of H, O and small molecules on Ru, Rh and Ir, derived from measurements, the mean absolute error was 0.33 eV (29% of the mean size) in rev-vdW-DF2, 0.49 (43%) in r²SCAN+rVV10, 0.33 (29%) in optB88-vdW and 0.29 (25%) in RPBE. In rev-vdW-DF2, all of them were too strong. RPBE's error is mostly that of NH₃ and two alkanes, which it binds too weakly or not at all. In rev-vdW-DF2, 7 differences between them of over 0.2 eV (0.61 on average) were 25% off, and 100% had the right sign. So rev-vdW-DF2 missed our pass mark (0.2 eV and 25%, with differences under 50% off and 85% right in sign). Trends between faces are barely tested. No measured case had a halogen, a precursor or a large ligand, or was on Mo or a compound.", "In all 26 whole reactions that were checked against tabulated enthalpies (of metal halides, carbonyls and RuO₄), all four methods put the way from the gaseous precursor to the film too far uphill, by a mean 1.6 to 1.9 eV a molecule (47% to 57% of the mean size). Their spread doesn't show this error, and how it's shared among the steps is unknown.", "That check is of clean faces. Among spectators only two values were checked, water's binding among O on Ru and CO's barrier to burning among O on Rh (with 0.44 of a layer, against the measured 0.5), and the mean absolute error was 0.18 eV (20% of the mean size) in rev-vdW-DF2, 0.33 (37%) in r²SCAN+rVV10, 0.18 (21%) in optB88-vdW and 0.27 (30%) in RPBE. These are too few for a pass.", "A lower arrangement may exist. A fragment that is no step's reactant has seldom had such a start.", "Of 161 random states and tops on covered faces, a search twice as long from another seed found one lower by over 0.1 eV for 29 (18%), by 1.12 eV at most, and only a higher one for 25. It found one for 1 of the 2 that had none.", "In 14 random cases with no spin in the narrower cells, VASP's r²SCAN+rVV10 gave the saddles' heights over their two ends within 0.008 eV of this program's on average (1.0% of their mean size), and 0.04 eV at worst."], "search": "The learned potential PET-MAD relaxed 56 starts, and then 32 changes to the lowest. The starts brought the free molecule down onto the layer or into a hole in it, or took its poses from the clean face, so a lower form may lie behind a barrier. Another learned potential relaxed the lowest again. DFT relaxed 7 of the proposed structures. The given state is from one that was taken from the path of a step.", "reaction": "Rh(cod)Cp(g) → Rh(cod)(Cp)*", "its_energy_eV": {"covered": {"rev-vdW-DF2": -1.38, "r²SCAN+rVV10": -1.67, "optB88-vdW": -1.59, "RPBE": 0.26, "range": "1.93 eV, 158% of their mean size (0.29 eV without RPBE)", "signs": "differ, but only by RPBE's"}, "clean": {"rev-vdW-DF2": -1.54, "r²SCAN+rVV10": -1.93, "optB88-vdW": -1.51, "RPBE": 0.18}}, "rise_from_the_clean_face_eV": {"rev-vdW-DF2": 0.16, "r²SCAN+rVV10": 0.25, "optB88-vdW": -0.09, "RPBE": 0.08, "range": "0.34 eV, 234% of their mean size (0.34 eV without RPBE)", "signs": "differ"}, "in_rev-vdW-DF2": {"bonded": "C to 1 Rh", "bonded_on_the_clean_face": "C to 1 Rh (×5)", "bonds_to_the_slab_Å": {"C30–Rh(s)": [2.17]}, "own_bonds_Å": {"Rh1–C2": 2.14, "Rh1–C4": 2.18, "C2–C4": 1.41, "C4–C6": 1.52, "C6–C9": 1.54, "Rh1–C12": 2.15, "C9–C12": 1.51, "Rh1–C14": 2.15, "C12–C14": 1.41, "C14–C16": 1.52, "C2–C19": 1.51, "C16–C19": 1.54, "Rh1–C22": 2.2, "Rh1–C24": 2.32, "C22–C24": 1.42, "Rh1–C26": 2.33, "C24–C26": 1.42, "Rh1–C28": 2.21, "C26–C28": 1.42, "Rh1–C30": 2.26, "C22–C30": 1.47, "C28–C30": 1.47}, "bader_charge_e": 0.52, "bader_charges_e": {"Rh1": 0.5, "C2": -0.08, "C4": -0.08, "C6": 0.06, "C9": 0.06, "C12": -0.08, "C14": -0.09, "C16": 0.05, "C19": 0.05, "C22": -0.08, "C24": -0.05, "C26": -0.05, "C28": -0.1, "C30": -0.17}, "work_function_eV": {"the_layer_alone": 6.37, "with_it": 4.66}, "wavenumbers_cm-1": "27 34 43 53 60 82 119 129 165 175 185 231 253 281 316 325 361 372 382 440 468 497 547 561 588 658 675 683 764 781 796 800 810 818 827 830 852 860 879 891 907 957 962 964 976 982 984 995 1045 1048 1058 1073 1091 1144 1162 1172 1186 1205 1216 1229 1267 1283 1289 1318 1321 1339 1358 1359 1393 1408 1410 1423 1439 1458 1463 1470 2614 2898 2907 2935 2949 2958 2959 2985 2994 3003 3021 3037 3040 3119 3124 3139 3151", "to_the_nearest_spectators_Å": ["H31–O(l) 2.37", "H29–O(l) 2.56", "H23–O(l) 2.69"], "structure_Å": "Rh1 0.00 0.00 4.11; C2 -0.52 2.08 4.13; H3 -1.37 2.20 3.44; C4 -0.80 1.55 5.41; H5 -1.84 1.29 5.61; C6 0.07 1.81 6.63; H7 -0.57 1.90 7.52; H8 0.58 2.78 6.52; C9 1.10 0.68 6.86; H10 0.62 -0.12 7.45; H11 1.95 1.04 7.46; C12 1.58 0.07 5.56; H13 1.98 -0.95 5.67; C14 1.98 0.79 4.41; H15 2.61 0.26 3.69; C16 2.02 2.30 4.32; H17 2.85 2.59 3.64; H18 2.26 2.73 5.30; C19 0.71 2.89 3.76; H20 0.58 3.94 4.07; H21 0.77 2.91 2.66; C22 0.41 -1.81 2.93; H23 1.43 -2.11 2.71; C24 -0.39 -2.28 4.00; H25 -0.07 -3.01 4.75; C26 -1.65 -1.64 3.95; H27 -2.47 -1.78 4.65; C28 -1.66 -0.75 2.85; H29 -2.48 -0.08 2.57; C30 -0.41 -0.91 2.09; H31 0.10 0.06 1.82; Rh(s) -0.40 -1.06 -0.08; O(l) 2.31 0.59 1.14; O(l) -2.98 1.99 1.16; O(l) 3.61 -1.84 1.15"}, "run_times": ["a search for a fragment's layers with the learned potential PET-MAD (133 atoms): 1,316 s on 16 vCPUs (AMD EPYC).", "anneals by molecular dynamics, and relaxations with a learned potential, and not DFT (112 atoms): 91 s on one shared H100.", "relaxations with a learned potential, and not DFT, 2 runs (112 to 143 atoms): 1 to 2 s each on one shared H100.", "rev-vdW-DF2 relaxation of a slab in our DFT code, 12 runs (112 to 143 atoms): 83 to 1,886 s each on 16 vCPUs (AMD EPYC, Intel Xeon).", "rev-vdW-DF2 single point on a slab in our DFT code, with a search for lower electronic states, 3 runs (112 atoms): 72 to 828 s each on 16 vCPUs (AMD EPYC).", "a search for a fragment's poses with the learned potential PET-MAD (131 atoms): 1,422 s on 16 vCPUs (AMD EPYC).", "a search for a fragment's poses among spectators with the learned potential PET-MAD (143 atoms): 361 s on 16 vCPUs (AMD EPYC).", "r²SCAN+rVV10 single point on a slab in our DFT code, with a search for lower electronic states, 2 runs (112 to 143 atoms): 408 to 1,025 s each on 16 vCPUs (AMD EPYC, Intel Xeon).", "optB88-vdW single point on a slab in our DFT code, with a search for lower electronic states, 2 runs (112 to 143 atoms): 104 to 581 s each on 16 vCPUs (AMD EPYC, Intel Xeon).", "RPBE single point on a slab in our DFT code, with a search for lower electronic states, 2 runs (112 to 143 atoms): 100 to 152 s each on 16 vCPUs (AMD EPYC, Intel Xeon).", "a run of our DFT code that needed more memory (143 atoms): 1,020 s on 16 vCPUs (AMD EPYC).", "rev-vdW-DF2 single point on a slab in our DFT code, with a search for lower electronic states (143 atoms): 975 s on 32 vCPUs (Intel Xeon).", "rev-vdW-DF2 force constants of an adsorbate by finite differences in our DFT code, 6 runs (143 atoms): 1,721 to 2,942 s each on 16 vCPUs (AMD EPYC, Intel Xeon)."]}